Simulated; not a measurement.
{"formula": "Li4InTcO6", "space_group": "C2", "property": "effective masses", "method": {"name": "r²SCAN without spin–orbit coupling or phonons, as the bare bands' conductivity masses, averaged over each edge's carriers at 300 K", "program": "The DFT code and BoltzTraP2 26.3.1"}, "notes": ["A carrier's mass is the harmonic mean over directions.", "The distance to the next band is the least at one k-point, among the states within 0.1 eV of the edge.", "The masses are averaged over magnetic domains.", "A density-of-states mass is that of one band with both spins which would hold as many carriers.", "Spin–orbit coupling on its heavy atoms can change the masses markedly.", "The moments are held in their order, which a real crystal may have lost at 300 K. Another order, even of nearly the same energy, can halve or double a heavy mass.", "Coordinates of k are in the reciprocal axes of the conventional cell.", "The remaining notes are on the crystal's structure and ground state.", "r²SCAN can choose the wrong magnetic order, or give one to a crystal that really has none."], "caution": "Some of these results are doubtful; see the notes after them.", "structure": {"cell": {"a": 5.256, "b": 9.165, "c": 5.14, "beta": 109.64}, "sites": [["Li", "2a", 0, 0, 0], ["Li", "2a", 0, 0.3129, 0], ["Li", "2a", 0, 0.6414, 0], ["Li", "2b", 0, 0.1584, 0.5], ["In", "2b", 0, 0.8206, 0.5], ["Tc", "2b", 0, 0.4895, 0.5], ["O", "4c", 0.2296, 0.49, 0.2717], ["O", "4c", 0.2324, 0.3378, 0.7377], ["O", "4c", 0.2308, 0.6444, 0.7421]], "relaxed_in": "r²SCAN", "starting_structure": "a calculated one from the Open Quantum Materials Database"}, "values": {"electron_mass_mₑ": 5.4, "electron_masses_by_direction_mₑ": {"at 3° from the normal to the bc plane": 3.6, "along b": 5.9, "at 3° from c": 9.2}, "electron_density_of_states_mass_mₑ": 5.4, "effective_density_of_conduction_states_at_300_K_per_cm3": 3.1e+20, "conduction_bottom_at": "near k = (0.2, 0.65, 0.28)", "distance_to_the_next_conduction_band_of_its_spin_eV": 3.5, "distance_to_the_conduction_bottom_of_the_other_spin_eV": 0.88, "hole_mass_mₑ": 4.1, "hole_masses_by_direction_mₑ": {"along b": 3.0, "at 8° from a": 4.2, "at 8° from the normal to the ab plane": 6.4}, "hole_density_of_states_mass_mₑ": 5.6, "effective_density_of_valence_states_at_300_K_per_cm3": 3.4e+20, "valence_top_at": "near k = (0.49, 0.51, −0.08)", "distance_to_the_next_valence_band_of_its_spin_eV": 0.17, "distance_to_the_valence_top_of_the_other_spin_eV": 1.45}, "ground_state": {"method": "r²SCAN", "program": "dft", "energy_above_hull_meV_per_atom": 59, "magnetic_order": "ferromagnetic"}, "notes_on_the_results": {"notes": ["HSE06 puts the conduction bottom at zone-boundary point k = (0, 0, 0.5), so the electrons' masses may differ from these.", "HSE06 puts the valence top at zone-boundary point k = (0.5, 0.5, 0), so the holes' masses may differ from these.", "The gap of these bands, 0.18 eV, is well under HSE06's, 1.53, but HSE06 can overstate the gaps of such compounds, so either may be the nearer.", "The real crystal may be a metal, without these band edges.", "The remaining notes are on the crystal's structure and ground state.", "A distortion to a lower symmetry strains the crystal by up to 0.4% and shifts atoms by up to 0.06 Å, which is averaged out in the structure that is given.", "Without a U, the gap in r²SCAN of a compound with moments on an open d shell can be several times too narrow."], "on_the_method": {"known_error": "We have no test on magnets or on bands as narrow as its electrons' and holes', whose masses depend strongly on the functional, and whose real carriers often hop as small polarons."}}, "run_times": {"this_property": ["r²SCAN single point with band energies, 6 runs (12 atoms, 392 k-points, spin-polarised): from 30 s (bands at 167 k-points) to 66 s (bands at 320 k-points) on 16 vCPUs (Intel Xeon), summing to 4.3 min.", "BoltzTraP2, band interpolation and Boltzmann transport (12 atoms, 3 bands, 675 irreducible k-points): 17 s on 4 vCPUs (Intel Xeon).", "Together these used 69 vCPU-minutes."]}}